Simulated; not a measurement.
{"formula": "Ti3PtN", "space_group": "R-3c", "property": "orbital make-up of the electronic states", "method": {"name": "r²SCAN, with Löwdin's projections of the states", "program": "our DFT code", "known_error": "In our tests on 61 crystals, our DFT code and VASP agreed within 0.05 eV on a centre and 1 point on a share nine times in ten, but another choice of orbitals often changes a share by 10 to 60% of itself, and typically moves a centre by 0.1 eV, or by 0.3 for an early metal's d and 0.7 for a metal's p."}, "notes": ["Our DFT code projects the states on free atoms' orbitals, made orthogonal by Löwdin's method, and our own script averages over energy, so counts and shares are approximate.", "A shell's centre is the mean energy of the middle 80% of its filled states, over all its element's atoms, and its marks are the means around their 10% and 90% points. Its count includes its share of the bonds, so a formally empty shell has one too.", "What a shell has below the lowest energy that is counted, as in the 2s bands of N, O and F, is left out, so its count can be short.", "Energies are from the Fermi level, and states are counted down to −12 eV. A shell may have gaps between its marks, so its centre is a mean and needn't be a level. Weight in a distant band can pull a mark far out, and the centre too.", "Densities of states are of both spins, and are converged to about 5%, except beside narrow peaks and in dips. Those at the Fermi level are averaged over about 0.1 eV, so beside a steep edge they take in its tail.", "The rest of the states lies in shells that aren't named, such as most elements' outer s, or in no orbital, as between the atoms. Most metals' empty p shells aren't projected on, so their neighbours' counts and shares take in part of that weight.", "These states are calculated without spin–orbit coupling, which would split Pt 5d."], "structure": {"cell": {"a": 5.798, "c": 14.036}, "sites": [["Ti", "18e", 0.4516, 0, 0.25], ["Pt", "6a", 0, 0, 0.25], ["N", "6b", 0, 0, 0]], "relaxed_in": "r²SCAN", "starting_structure": "a calculated one from the Alexandria database"}, "values": {"filled_shells": {"Ti 3d": {"electrons_per_atom": 2.7, "centre_eV": -2.49, "lower_mark_eV": -5.8, "upper_mark_eV": -0.4}, "Pt 5d": {"electrons_per_atom": 8.8, "centre_eV": -4.08, "lower_mark_eV": -4.9, "upper_mark_eV": -3.0}, "N 2p": {"electrons_per_atom": 4.2, "centre_eV": -5.56, "lower_mark_eV": -6.9, "upper_mark_eV": -3.8}}, "states_at_the_fermi_level_per_eV_per_atom": 0.54, "mean_states_per_eV_per_atom_in_ranges_from_the_fermi_level": {"−1.5 to 0 eV": 0.69, "−0.3 to 0 eV": 0.53, "0 to 0.3 eV": 1.03, "0 to 1.5 eV": 0.98}, "shares_at_the_fermi_level_percent": {"Ti 3d": 86, "Pt 5d": 8, "N 2p": 1, "the rest": 4}, "states_at_the_fermi_level_per_eV_per_atom_of_its_element": {"Ti 3d": 0.77, "Pt 5d": 0.23, "N 2p": 0.033}}, "ground_state": {"method": "r²SCAN", "program": "our DFT code", "energy_above_hull_meV_per_atom": 0, "magnetic_order": "none"}, "notes_on_the_results": {"notes": ["Within 1.5 eV of the Fermi level the density of states, per eV and atom and averaged over about 0.1 eV, is highest (1.28) at +0.25 eV. Within 1.5 eV of the Fermi level it is lowest (0.37) at −0.45 eV."]}, "run_times": {"this_property": ["Our DFT code, r²SCAN single point with density of states (10 atoms, 8×8×8 k-mesh, 14×14×14 k-mesh for the density of states): 14 s on 16 vCPUs (AMD EPYC)."]}}